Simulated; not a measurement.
{"formula": "Ag5AlF8", "space_group": "I-4", "property": "orbital make-up of the electronic states", "method": {"name": "r²SCAN, with Löwdin's projections of the states", "program": "our DFT code", "known_error": "In our tests on 61 crystals, our DFT code and VASP agreed within 0.05 eV on a centre and 1 point on a share nine times in ten, but another choice of orbitals often changes a share by 10 to 60% of itself, and typically moves a centre by 0.1 eV, or by 0.3 for an early metal's d and 0.7 for a metal's p."}, "notes": ["Our DFT code projects the states on free atoms' orbitals, made orthogonal by Löwdin's method, and our own script averages over energy, so counts and shares are approximate.", "A shell's centre is the mean energy of the middle 80% of its filled states, over all its element's atoms, and its marks are the means around their 10% and 90% points. Its count includes its share of the bonds, so a formally empty shell has one too.", "What a shell has below the lowest energy that is counted, as in the 2s bands of N, O and F, is left out, so its count can be short.", "Energies are from the valence-band top, and states are counted down to −12 eV. A shell may have gaps between its marks, so its centre is a mean and needn't be a level. Weight in a distant band can pull a mark far out, and the centre too.", "The shares of the highest filled and the lowest empty state are means over any states that are degenerate with them. Those within 0.3 eV can differ, since a flatter band nearby can outweigh that state.", "The remaining notes are on the crystal's structure and ground state.", "r²SCAN puts Cu's and Ag's filled d levels too high, so such a compound's gap is typically 1 to 2 eV too narrow, and can close."], "caution": "Some of these results are doubtful; see the notes after them.", "structure": {"cell": {"a": 9.097, "c": 5.408}, "sites": [["Ag", "2a", 0, 0, 0], ["Ag", "8g", 0.1664, 0.2461, 0.7502], ["Al", "2c", 0, 0.5, 0.25], ["F", "8g", 0.0309, 0.6491, 0.4342], ["F", "8g", 0.0638, 0.7582, 0.9661]], "relaxed_in": "r²SCAN", "starting_structure": "a calculated one from the Alexandria database"}, "values": {"filled_shells": {"Ag 4d": {"electrons_per_atom": 9.9, "centre_eV": -1.62, "lower_mark_eV": -3.5, "upper_mark_eV": -0.7}, "Al 3p": {"electrons_per_atom": 0.5, "centre_eV": -5.38, "lower_mark_eV": -5.7, "upper_mark_eV": -3.3}, "F 2p": {"electrons_per_atom": 5.7, "centre_eV": -4.4, "lower_mark_eV": -5.7, "upper_mark_eV": -2.1}}, "shares_within_0.3_eV_of_the_valence_band_top_percent": {"Ag 4d": 67, "F 2p": 30, "the rest": 3}, "shares_within_0.3_eV_of_the_conduction_band_bottom_percent": {"F 2p": 6, "Ag 4d": 6, "the rest": 88}, "shares_of_the_highest_filled_state_percent": {"Ag 4d": 66, "F 2p": 32, "the rest": 2}, "shares_of_the_lowest_empty_state_percent": {"Ag 4d": 6, "F 2p": 4, "the rest": 90}}, "ground_state": {"method": "r²SCAN", "program": "our DFT code", "energy_above_hull_meV_per_atom": 146, "magnetic_order": "none"}, "notes_on_the_results": {"notes": ["The rest of the states lies in shells that aren't named, such as most elements' outer s, or in no orbital, as between the atoms. At the conduction-band bottom it is so large that the named shells are a poor description. Most metals' empty p shells aren't projected on, so their neighbours' counts and shares take in part of that weight.", "The remaining notes are on the crystal's structure and ground state.", "The crystal's relaxation moved far from the starting structure."]}, "run_times": {"this_property": ["Our DFT code, r²SCAN single point with density of states (14 atoms, 7×7×7 k-mesh, 12×12×12 k-mesh for the density of states): 49 s on 16 vCPUs (AMD EPYC)."]}}